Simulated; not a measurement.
{"step": "CoO(Me-amd)* → Co(Me-amd)* + O*", "abbreviations": {"Me-amd": "N,N'-dimethylacetamidinate, C4H9N2"}, "face": "Co(0001)", "about": "Part of a network of reactions for the thermal atomic layer deposition of Co on itself. The slab was cut from the crystal at rev-vdW-DF2's lattice (a = 2.478, c = 4.003 Å), and is 6.0 Å thick, with its lowest 50% of atoms held. It's a magnet in rev-vdW-DF2, with up to 1.7 μB on an atom, and the learned potentials that proposed its structures take no spin. In rev-vdW-DF2's tests of this slab with Cl, CO and an adatom, a finer k-mesh than the energies' moved an energy of adsorption by up to 0.02 eV (1.2%), a wider cell (where the site was the same) by 0.01 eV (0.7%), and more held layers by 0.02 eV (0.9%), where the percentages are of those energies' mean size. r²SCAN+rVV10 makes the clean slab a stronger magnet than rev-vdW-DF2 does (1.80 μB an atom against 1.67), and can stand apart on it: counted from CH₄ and H₂, it puts a C atom 0.67 eV higher, against at most 0.13 on the pure metals without spin.", "method": "Plane-wave PAW DFT in our DFT code. rev-vdW-DF2 made the structures and vibrations, from starts that learned potentials proposed, and r²SCAN+rVV10, optB88-vdW and RPBE are single points on those structures. optB88-vdW is close kin to rev-vdW-DF2, so their agreement shows little, and RPBE has no dispersion, so it binds large fragments too weakly. A star marks what is adsorbed. Each fragment is alone in its cell on a clean face, where a film that grows is crowded and rough. Energies are electronic, with no zero-point energy unless they say so. The slab is Co64, with its lowest 32 atoms held, in a cell of 0.85 nm² by 22.5 Å, with a dipole correction. Its k-mesh is 2×2 shifted for structures and 3×3 shifted for energies, which are extrapolated from a Gaussian smearing of 0.2 eV. Each energy had a search for lower electronic states. rev-vdW-DF2's also tested for a magnet, and the other methods have spin only where it found one. Wavenumbers are with the slab held still, so by the reduced mass the stretch of a bond to one of its atoms is too low, by up to about half where that atom is much the lighter. Reactants and products are each at their lowest found, and apart, from runs that aren't among those timed here. Atoms count as bonded within 1.22 times the sum of their covalent radii plus 0.1 Å, and hollows of different stacking aren't told apart.", "search": "The learned potential PET-MAD began 18 scans and 40 guesses with the bonds half made, and refined the lowest, which it also tried at 24 other places. Another learned potential climbed from 32 copies of the lowest tops. DFT tried 3 of the lowest paths, and a lower one may exist. Moves between sites and conformers are taken to be faster than the step. One calculator jumped between all these structures, which is the likely cause of any warning on its trajectory's energy.", "known_errors": ["Against 15 barriers of small molecules on Ru, Rh, Ir and NiAl, derived from measurements (three are those of functionals that match molecular beams, one of them RPBE), the mean absolute error was 0.41 eV (46% of the mean size) in rev-vdW-DF2, 0.50 (55%) in r²SCAN+rVV10, 0.35 (39%) in optB88-vdW and 0.16 (18%) in RPBE. On average rev-vdW-DF2 put the 7 from the gas 0.56 eV (77%) too low, the 5 splittings on the surface 0.29 eV (31%) too low and the 3 recombinations 0.28 eV (22%) too high. In rev-vdW-DF2, 29 differences between them of over 0.2 eV (0.87 on average) were 58% off, and 86% had the right sign. So rev-vdW-DF2 missed our pass mark (0.2 eV and 25%, with differences under 50% off and 85% right in sign). RPBE met it. Trends between faces are barely tested. No measured case had a halogen, a precursor or a large ligand, or was on Mo or a silicide.", "In all 26 whole reactions that were checked against tabulated enthalpies (of metal halides, carbonyls and RuO₄), all four methods put the way from the gaseous precursor to the film too far uphill, by a mean 1.6 to 1.9 eV a molecule (47% to 57% of the mean size). Their spread doesn't show this error, and how it's shared among the steps is unknown.", "A random 162 steps were searched again on PET-MAD alone, about three times as hard and from another seed. In rev-vdW-DF2 its top was over 0.1 eV lower (about 14% of a typical barrier) in 24, and that much higher in 11. Only 10 of the lower ones were converged saddles that lead to the products, and those were at most 0.5 eV lower.", "As a test of the program alone, VASP made r²SCAN+rVV10 single points on the same structures for 1099 steps of smaller fragments without spin. Its barriers differed from our DFT code's by a mean 0.004 eV (0.6% of their mean size), and by at most 0.03."], "outcome": "The top is a saddle that was converged on DFT's forces, with a negative curvature along its mode. DFT relaxations from its two sides gave the structures before and after it. Those could stop at 0.05 eV/Å, so either may be a shelf and no true minimum.", "reaction_energy_eV": {"rev-vdW-DF2": 0.17, "r²SCAN+rVV10": 0.34, "optB88-vdW": 0.17, "RPBE": 0.04, "range": "0.30 eV, 167% of their mean size (0.17 eV without RPBE)", "signs": "agree"}, "in_rev-vdW-DF2": {"apart": {"CoO(Me-amd)*": "Co to 4 Co; N to 2 Co; O to 3 Co", "Co(Me-amd)*": "Co to 3 Co; N to 1 Co (×2)", "O*": "O to 3 Co"}, "along_the_path": {"before": {"eV_against_the_top_on_the_structures_mesh": -0.72, "parting_Co1–O17_Å": 1.88, "bonded": "Co to 3 Co; N to 1 Co; C to 1 Co; N to 2 Co; O to 3 Co"}, "top": {"eV_against_the_top_on_the_structures_mesh": 0.0, "parting_Co1–O17_Å": 2.51, "bonded": "Co to 3 Co; N to 1 Co; C to 1 Co; N to 2 Co; O to 3 Co"}, "after": {"eV_against_the_top_on_the_structures_mesh": -0.21, "parting_Co1–O17_Å": 3.48, "bonded": "Co to 3 Co; N to 1 Co; C to 1 Co; N to 2 Co; O to 3 Co"}}, "at_the_top": {"bonds_to_the_slab_Å": {"Co1–Co(s)": [2.16, 2.39, 2.49], "N6–Co(s)": [2.05], "C7–Co(s)": [2.04], "N12–Co(s)": [1.96, 2.0], "O17–Co(s)": [1.86, 1.89, 2.01]}, "own_bonds_Å": {"Co1–N6": 1.97, "C2–N6": 1.48, "N6–C7": 1.46, "C7–C8": 1.52, "C7–N12": 1.44, "N12–C13": 1.48}, "bader_charge_e": -1.35, "bader_charges_e": {"Co1": 0.47, "C2": 0.3, "N6": -1.01, "C7": 0.5, "C8": 0.02, "N12": -1.02, "C13": 0.3, "O17": -0.99}, "work_function_eV": {"clean": 5.21, "with_it": 3.89}, "d_band_centre_of_the_bonded_atoms_when_clean_eV": -1.39, "moment_of_the_cell_μB": {"clean": 106.89, "with_it": 107.24}, "largest_move_of_a_slab_atom_Å": 0.19, "wavenumbers_cm-1": "119i 98 111 123 155 161 176 215 222 229 247 251 269 292 302 330 351 372 470 502 537 625 715 849 976 992 1022 1058 1064 1070 1115 1133 1178 1337 1373 1383 1393 1410 1415 1427 1434 1439 2828 2889 2897 2932 2954 2968 2992 3013 3027", "structure_Å": "Co1 0.00 0.00 1.73; C2 -2.38 -1.15 3.08; H3 -1.77 -2.06 2.98; H4 -2.25 -0.74 4.10; H5 -3.44 -1.43 2.94; N6 -1.94 -0.18 2.06; C7 -2.69 1.06 1.92; C8 -3.74 1.34 2.99; H9 -4.54 0.59 2.99; H10 -3.28 1.37 4.00; H11 -4.20 2.32 2.79; N12 -1.81 2.16 1.59; C13 -1.10 2.75 2.74; H14 -0.32 3.43 2.39; H15 -1.79 3.32 3.38; H16 -0.62 1.95 3.36; O17 2.44 0.41 1.35; Co(s) 0.20 -1.10 -0.12; Co(s) -0.98 1.32 -0.01; Co(s) 1.39 1.24 0.07; Co(s) -2.24 -0.91 0.17; Co(s) -3.59 1.10 0.08; Co(s) -2.33 3.31 0.10; Co(s) 2.65 -1.01 0.12; Co(s) 3.86 1.15 0.13"}}, "doubts": ["Some of these results are doubtful; see the notes after them."], "notes_on_the_results": {"doubts": ["The top changes the cell's moment by +0.3 μB in rev-vdW-DF2, but by +2.6 in r²SCAN+rVV10, so their magnetic states may differ."]}, "run_times": ["a search for a fragment's poses with the learned potential PET-MAD (81 atoms): 1,386 s on 16 vCPUs (Intel Xeon).", "a search for a step's saddles with the learned potential PET-MAD (81 atoms): 1,082 s on 16 vCPUs (Intel Xeon).", "rev-vdW-DF2 search for a saddle and its ends in our DFT code, with the learned potential PET-MAD choosing the steps, 2 runs (81 atoms): 2,610 to 3,200 s each on 16 vCPUs (AMD EPYC, Intel Xeon).", "rev-vdW-DF2 relaxation of a slab in our DFT code (64 atoms): 82 s on 16 vCPUs (Intel Xeon).", "rev-vdW-DF2 single point on a slab in our DFT code, with a search for lower electronic states, 3 runs (64 to 81 atoms): 138 to 294 s each on 16 vCPUs (Intel Xeon).", "r²SCAN+rVV10 single point on a slab in our DFT code, with a search for lower electronic states, 2 runs (64 to 81 atoms): 241 to 533 s each on 16 vCPUs (AMD EPYC, Intel Xeon).", "optB88-vdW single point on a slab in our DFT code, with a search for lower electronic states, 2 runs (64 to 81 atoms): 277 to 363 s each on 16 vCPUs (AMD EPYC, Intel Xeon).", "RPBE single point on a slab in our DFT code, with a search for lower electronic states, 2 runs (64 to 81 atoms): 124 to 172 s each on 16 vCPUs (AMD EPYC).", "searches for saddles and their ends with a learned potential, and not DFT (81 atoms): 35 s on one shared H100.", "rev-vdW-DF2 force constants of an adsorbate by finite differences in our DFT code, 3 runs (81 atoms): 716 to 1,420 s each on 16 vCPUs (AMD EPYC, Intel Xeon)."]}